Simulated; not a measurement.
{"formula": "YNb2N4", "space_group": "Cmcm", "property": "orbital make-up of the electronic states", "method": {"name": "r²SCAN, with Löwdin's projections of the states", "program": "our DFT code", "known_error": "In our tests on 61 crystals, our DFT code and VASP agreed within 0.05 eV on a centre and 1 point on a share nine times in ten, but another choice of orbitals often changes a share by 10 to 60% of itself, and typically moves a centre by 0.1 eV, or by 0.3 for an early metal's d and 0.7 for a metal's p."}, "notes": ["Our DFT code projects the states on free atoms' orbitals, made orthogonal by Löwdin's method, and our own script averages over energy, so counts and shares are approximate.", "A shell's centre is the mean energy of the middle 80% of its filled states, over all its element's atoms, and its marks are the means around their 10% and 90% points. Its count includes its share of the bonds, so a formally empty shell has one too.", "What a shell has below the lowest energy that is counted, as in the 2s bands of N, O and F, is left out, so its count can be short.", "Energies are from the Fermi level, and states are counted down to −12 eV. A shell may have gaps between its marks, so its centre is a mean and needn't be a level. Weight in a distant band can pull a mark far out, and the centre too.", "Densities of states are of both spins, and are converged to about 5%, except beside narrow peaks and in dips. Those at the Fermi level are averaged over about 0.1 eV, so beside a steep edge they take in its tail.", "The rest of the states lies in shells that aren't named, such as most elements' outer s, or in no orbital, as between the atoms. Most metals' empty p shells aren't projected on, so their neighbours' counts and shares take in part of that weight.", "The d shell of Y is wide enough to take in part of the neighbours' states, so its weight in the filled states and at the Fermi level can be too high."], "structure": {"cell": {"a": 3.122, "b": 10.196, "c": 10.31}, "sites": [["Y", "4c", 0, 0.1154, 0.25], ["Nb", "8f", 0, 0.3707, 0.0678], ["N", "4a", 0, 0, 0], ["N", "4c", 0, 0.4436, 0.25], ["N", "8f", 0, 0.2686, 0.6129]], "relaxed_in": "r²SCAN", "starting_structure": "a calculated one from the Open Quantum Materials Database"}, "values": {"filled_shells": {"Y 4d": {"electrons_per_atom": 1.4, "centre_eV": -4.36, "lower_mark_eV": -6.3, "upper_mark_eV": -2.5}, "Nb 4d": {"electrons_per_atom": 3.0, "centre_eV": -4.94, "lower_mark_eV": -6.6, "upper_mark_eV": -1.8}, "N 2p": {"electrons_per_atom": 4.1, "centre_eV": -4.33, "lower_mark_eV": -6.4, "upper_mark_eV": -2.3}}, "states_at_the_fermi_level_per_eV_per_atom": 0.18, "mean_states_per_eV_per_atom_in_ranges_from_the_fermi_level": {"−1.5 to 0 eV": 0.09, "−0.3 to 0 eV": 0.11, "0 to 0.3 eV": 0.21, "0 to 1.5 eV": 0.43}, "shares_at_the_fermi_level_percent": {"Nb 4d": 72, "N 2p": 23, "Y 4d": 2, "the rest": 3}, "states_at_the_fermi_level_per_eV_per_atom_of_its_element": {"Y 4d": 0.024, "Nb 4d": 0.44, "N 2p": 0.07}}, "ground_state": {"method": "r²SCAN", "program": "our DFT code", "energy_above_hull_meV_per_atom": 0, "magnetic_order": "none"}, "notes_on_the_results": {"notes": ["Within 1.5 eV of the Fermi level the density of states, per eV and atom and averaged over about 0.1 eV, is highest (0.64) at +1.25 eV. Within 1.5 eV of the Fermi level it is lowest (0.073) at −0.60 eV."]}, "run_times": {"this_property": ["Our DFT code, r²SCAN single point with density of states (14 atoms, 576 k-points, 3,388-point k-mesh for the density of states): 42 s on 16 vCPUs (Intel Xeon)."]}}